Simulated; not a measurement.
{"formula": "ScNi4Zn8", "space_group": "I4/mmm", "property": "optical response and colour of a metal", "method": {"name": "r²SCAN", "program": "dft", "known_error": "In our tests on 21 metals, its reflectance near 633 nm missed the measured one by 4 percentage points in the median, but by 19 to 28 in copper, TiN and AuAl₂, and in an earlier test by 38 in VN."}, "notes": ["The spectrum is that of independent particles, without local fields or spin–orbit coupling. The free electrons' damping isn't calculated, but taken as 0.1 eV. The transitions between bands are smeared by 0.1 eV, and their lifetimes, which would smooth peaks and dips, are left out.", "A reflectance is a flat surface's at normal incidence, and the colour is that of its mirror reflection in daylight. They and ε are means over polarisations. The film is free-standing and has that mean ε, and the sunlight is AM1.5G. The sphere is far smaller than the wavelength, and a value for a range is a mean over photon energy. The dip is the lowest clear local minimum from 390 to 750 nm, and its place is only rough.", "The lowest plasmon is taken as the first energy at which ε₁ rises through zero with an ε₂ under 2, or under 5 if that zero is sharp. The strongest peak of energy loss can lie far higher. Over 8 eV ε₁ often grazes zero, so the plasmon can be many eV wide, and another zero could have counted. Its energy hasn't been tested against measurement."], "values": {"unscreened_plasma_energy_of_free_electrons_eV": 5.15, "least_unscreened_plasma_energy_over_polarisations_eV": 4.09, "polarisation_of_plasmon_and_onset": "across c", "lowest_plasmon_eV": 13.28, "interband_onset_eV": null, "reflectance_percent": {"450 nm": 56, "550 nm": 55, "633 nm": 52, "650 nm": 52}, "permittivity_at_633_nm": {"ε1": 0.23, "ε2": 17}, "dip_in_reflectance": {"wavelength_nm": 650, "reflectance_percent": 52}, "interband_ε2": {"0.5 eV": 70, "0.75 eV": 38, "1 eV": 24, "1.25 eV": 17, "1.5 eV": 14, "2 eV": 18, "3 eV": 16, "5 eV": 6.3}, "colour_CIELAB": {"L*": 79, "a*": -1, "b*": -1, "C*": 1}, "sunlight_absorbed_by_an_opaque_piece_percent": 35, "daylight_through_a_10_nm_film_percent": 24, "width_of_hyperbolic_range_eV": 0.0, "absorption_of_a_small_sphere_in_water_um2_per_um3": {"400 to 700 nm": 15, "700 to 1350 nm": 5.7}, "mean_interband_ε2_from_800_to_2500_nm": 28}, "structure": {"cell": {"a": 8.35, "c": 4.973}, "sites": [["Sc", "2a", 0, 0, 0], ["Ni", "8f", 0.25, 0.25, 0.25], ["Zn", "8i", 0.3381, 0, 0], ["Zn", "8j", 0.2801, 0.5, 0]], "relaxed_in": "r²SCAN", "starting_structure": "a calculated one from the Alexandria database"}, "ground_state": {"method": "r²SCAN", "program": "dft", "energy_above_hull_meV_per_atom": 0, "magnetic_order": "none"}, "notes_on_the_results": {"notes": ["The free electrons' plasma energy is 5.15 eV (5.6 across c and 4.1 along c). The plasmon is given for light polarised across c, where the crystal conducts best. With the transitions between bands, the lowest plasmon lies at 13.28 eV, where that polarisation's ε₁ rises through zero and ε₂, with the free electrons' part, is 1.0.", "Up to 8 eV, the mean ε₂ of the transitions between bands has a local peak of 18 at 2.2 eV. For light polarised across c, the ε₂ of the transitions between bands is already over 1 at 0.3 eV, the lowest energy that is looked at, so no onset is given. A clear window, in which it stays under 1 just above the plasmon, is looked for only where the plasmon lies under 5 eV.", "At 633 nm, by axis, ε is −2.6 + 17i across c and 5.9 + 18i along c. Depending on the polarisation, it reflects 54% across c and 48% along c, a contrast of 6 points.", "The absorption of a small sphere of it in water has no strong, clear peak between 0.5 and 5 eV, but rises to 82 μm² per μm³ by 5 eV. The sphere's plasmon needs ε₁ near −3.5 and a small ε₂.", "From 1.48 eV to 2.74 eV, ε₁ is negative for one polarisation and positive for another. But to count as hyperbolic it has to be larger in size than ε₂ in both, and no such range is 0.05 eV wide. Within that stretch it comes nearest at 2.14 eV, where ε is −4.4 + 17i across c and 5.7 + 22i along c."]}, "run_times": {"this_property": ["r²SCAN single point with independent-particle optics (13 atoms, 360 k-points, 171 bands, k·p interpolation between the k-points): 2.0 min on 4 vCPUs (AMD EPYC)."]}}